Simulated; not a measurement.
{"formula": "MgAl2Si6O16", "space_group": "P1", "property": "spin–orbit splittings at the band edges", "method": {"name": "r²SCAN with spin–orbit coupling", "program": "dft", "known_error": "In our tests on 11 semiconductors with no atom heavier than tellurium, r²SCAN's split-off energies were typically 5% under the measured ones (in Carrier and Wei, arXiv:cond-mat/0403409), while its gaps are usually too narrow, and its spin splittings have had only one test against measurement (Sakano et al., arXiv:1205.3005)."}, "notes": ["The bands, and so the gap, were made self-consistent with spin–orbit coupling, with no atom moved.", "Coordinates of k are in the reciprocal axes of the conventional cell.", "The remaining notes are on the crystal's structure and ground state.", "The gap in r²SCAN is typically 20 to 30% too narrow, by our tests."], "caution": "The crystal's structure or ground state is in some doubt; see the notes after the results.", "structure": {"cell": {"a": 5.017, "b": 8.584, "c": 8.658, "alpha": 84.52, "beta": 88.7, "gamma": 88.82}, "sites": [["Mg", "1a", 0.0017, 0.0018, -0.001], ["Al", "1a", 0.1951, 0.6166, 0.1563], ["Al", "1a", 0.4749, 0.1254, 0.0166], ["Si", "1a", 0.0084, 0.614, 0.5154], ["Si", "1a", 0.3248, 0.1067, 0.6643], ["Si", "1a", 0.5028, 0.7491, 0.6602], ["Si", "1a", 0.6895, 0.7503, 0.0017], ["Si", "1a", 0.8329, 0.2658, 0.5145], ["Si", "1a", 0.9789, 0.2702, 0.1605], ["O", "1a", 0.0144, 0.7598, 0.0277], ["O", "1a", 0.0352, 0.1302, 0.5878], ["O", "1a", 0.1148, 0.4314, 0.1117], ["O", "1a", 0.1125, 0.6483, 0.3429], ["O", "1a", 0.2027, 0.1247, 0.1482], ["O", "1a", 0.2348, 0.654, 0.6375], ["O", "1a", 0.2749, 0.122, 0.85], ["O", "1a", 0.4341, 0.9344, 0.6399], ["O", "1a", 0.5351, 0.6433, 0.1302], ["O", "1a", 0.537, 0.2329, 0.5889], ["O", "1a", 0.619, 0.7035, 0.8315], ["O", "1a", 0.6226, 0.9384, 0.0095], ["O", "1a", 0.7378, 0.7165, 0.5383], ["O", "1a", 0.7661, 0.222, 0.0335], ["O", "1a", 0.8295, 0.256, 0.3289], ["O", "1a", 0.9324, 0.4312, 0.5591]], "relaxed_in": "r²SCAN", "starting_structure": "a calculated one from the Alexandria database"}, "values": {"r²SCAN_gap_without_the_coupling_eV": 5.23, "r²SCAN_gap_with_the_coupling_eV": 5.23, "valence_top_at": "near k = (0.23, −0.12, 0.12)", "conduction_bottom_at": "Γ", "valence_spin_splitting_meV": 2, "conduction_spin_splitting_meV": 0, "conduction_spin_splitting_coefficient_α_eV_Å": "under 0.05"}, "ground_state": {"method": "r²SCAN", "program": "dft", "energy_above_hull_meV_per_atom": 90, "magnetic_order": "none"}, "notes_on_the_results": {"notes": ["Without the coupling, neither edge is a threefold level that lies clear of the other bands, so no split-off energy is given.", "Spins at the valence edge: the band's two branches lie 1.7 meV apart. The edge is a valley away from the k-points at which time reversal makes them meet, so it has no linear coefficient.", "Spins at the conduction edge: the band's two branches lie within 1 meV of each other. Near Γ they have no splitting that is linear in k, or one with a coefficient under 0.05 eV Å.", "The remaining notes are on the crystal's structure and ground state.", "Another structure of this formula, one from the Materials Project in space group P1 too but with its atoms arranged differently, lies 20 meV per atom below the crystal."]}, "run_times": {"this_property": ["r²SCAN+SOC single point with band energies (25 atoms, 24 k-points, with a search for the band edges over many further k-points): 2.8 min on 16 vCPUs (Intel Xeon)."]}}